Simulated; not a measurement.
{"formula": "Cd2GeP4", "space_group": "Pnma", "property": "refractive index and optical absorption", "method": {"name": "r²SCAN by independent particles, moved to HSE06's gap, without excitons, local fields, phonons or spin–orbit coupling", "program": "dft", "known_error": "In our tests on 54 crystals with direct gaps over 1.2 eV, it missed the refractive index measured below the gap by 3% on average, while Abbe numbers were about a quarter too high, and absorption near the edge was often only half the measured."}, "notes": ["Local fields, which are strong in a molecule or a molecular ion, would lower the index most along its bonds, and can halve the birefringence.", "The onsets share the error of HSE06's gap. In our tests on 150 semiconductors to which it gave 1 to 4 eV, HSE06 missed the measured gap by 0.3 eV on average, and was up to about 1 eV too narrow in ionic ones.", "Coordinates of k are in the reciprocal axes of the conventional cell."], "caution": "Some of these results are doubtful; see the notes after them.", "values": {"refractive_index_at_long_wavelengths": 3.25, "electronic_permittivity": 10.5, "refractive_index_at_589_nm": 3.66, "refractive_index_at_589_nm_by_polarisation": {"along a": 3.81, "along b": 3.28, "along c": 3.87}, "birefringence_at_long_wavelengths": 0.154, "birefringence_at_589_nm": 0.59, "abbe_number": null, "onset_of_direct_absorption_at_1_per_μm_eV": 1.65, "onset_above_band_gap_eV": 0.38, "onset_of_direct_absorption_at_10_per_μm_eV": 2.34, "direct_absorption_at_589_nm_per_μm": 7.3, "efficiency_of_an_ideal_solar_cell_0.5_μm_thick_by_direct_absorption_percent": 21.2}, "structure": {"cell": {"a": 7.056, "b": 7.043, "c": 12.35}, "sites": [["Cd", "8d", 0.0914, 0.0185, 0.1331], ["Ge", "4c", 0.418, 0.25, 0.9206], ["P", "4c", 0.0959, 0.25, 0.4168], ["P", "4c", 0.0992, 0.25, 0.9621], ["P", "8d", 0.0433, 0.5151, 0.6708]], "relaxed_in": "r²SCAN", "starting_structure": "a guess, made by putting other elements into another crystal's structure, and relaxing or resizing it with learned potentials"}, "ground_state": {"method": "r²SCAN", "program": "dft", "energy_above_hull_meV_per_atom": 31, "magnetic_order": "none"}, "notes_on_the_results": {"notes": ["Every transition is moved up by 0.39 eV, which makes the least direct gap 1.64 eV, as in HSE06. The band gap in HSE06 is 1.26 eV, and without phonons nothing is absorbed between the two.", "The transition across r²SCAN's least direct gap, at a point near k = (0, 0.03, 0.37), is allowed: its Kane energy 2|p|²/m is 1.28 eV, as a mean over polarisations (0.00 along a, 0.41 along b and 3.4 along c).", "Some polarisation reaches 1 per μm at 1.64 eV, and at 1.80 eV all of them do, a spread of 0.16 eV. By axis, it is first reached at 1.80 eV along a, 1.65 eV along b and 1.64 eV along c.", "Up to 9 eV, the mean ε₂, smoothed, has a peak of 16 at 4.6 eV.", "Light of 589 nm lies above the direct gap, so the index there is the real part of a complex one, which we haven't tested and which can change fast with the wavelength. The mean index rises by 0.2258 from 656 to 486 nm, for an Abbe number of 11.8, which doesn't count, since the crystal absorbs at or near those wavelengths.", "Sunlight (AM1.5G) offers 37.0 mA/cm² above the band gap of 1.26 eV, of which a film 500 nm thick on a mirror, with no reflection at its front, absorbs 24.0 by direct transitions. With only the radiative loss of a perfect absorber with that gap, a film's efficiency would be 21.2%. With so indirect a gap a real film also absorbs with a phonon's help, as silicon does, and could be far more efficient.", "The remaining notes are on the crystal's structure and ground state.", "At its size, the gap in r²SCAN is typically 20 to 40% too narrow, by our tests, and can be under half the real one."]}, "run_times": {"this_property": ["HSE06 single point with band energies (28 atoms, 24 k-points, bands at 8 k-points): 55 s on 32 vCPUs (AMD EPYC).", "r²SCAN single point with independent-particle optics, 2 runs (28 atoms, 75 k-points): 28 s (1 k-point for the optics, 40 empty bands) and 8.6 min (115 empty bands) on 16 vCPUs (AMD EPYC).", "Together these used 2.9 vCPU-hours."]}}